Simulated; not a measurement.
{"formula": "Ba2GdInSe5", "space_group": "Cmc2_1", "property": "relaxed structure and ground state", "method": {"name": "rVV10", "program": "VASP 6.6.1", "in_general": "The crystal is relaxed with density functional theory in VASP, a plane-wave PAW code, using rVV10, a nonlocal van der Waals functional, with spin. DFT starts from a learned potential's guess (PET-MAD or PET-OMat) where that lies near the starting structure, and from the starting structure too where the guess goes far. A few collinear magnetic orders are tried wherever a moment survives, and the relaxation keeps the starting symmetry unless such an order lowers it. All this is at 0 K, for perfectly ordered crystals, without zero-point energy, spin–orbit coupling or a Hubbard U. VASP gives the energies, forces and stresses, and our own optimiser moves the atoms and the cell, with the stress corrected for the finite cutoff."}, "caution": "Some of these results are doubtful; see the notes after them.", "values": {"volume_Å3_per_atom": 30.91, "density_g_per_cm3": 5.62, "formation_energy_eV_per_atom": -1.658, "band_gap_eV": 0.87, "least_direct_gap_eV": 0.87, "magnetic_order": "antiferromagnetic", "net_spin_moment_μB_per_formula_unit": 0.0, "largest_atomic_spin_moment_μB": 6.88}, "structure": {"cell": {"a": 4.343, "b": 19.065, "c": 13.437}, "sites": [["Ba", "4a", 0, 0.117, 0], ["Ba", "4a", 0, 0.1328, 0.3677], ["Gd", "4a", 0, 0.2103, 0.6652], ["In", "4a", 0, 0.4505, 0.2443], ["Se", "4a", 0, 0.0487, 0.6282], ["Se", "4a", 0, 0.2908, 0.0227], ["Se", "4a", 0, 0.3138, 0.3157], ["Se", "4a", 0, 0.3576, 0.6814], ["Se", "4a", 0, 0.4937, 0.9189]], "relaxed_in": "rVV10", "starting_structure": "a measured one from the Crystallography Open Database", "before_relaxation": {"space_group": "Cmc2_1", "cell": {"a": 4.269, "b": 18.79, "c": 13.269}, "sites": [["Ba", "4a", 0, 0.1166, 0], ["Ba", "4a", 0, 0.1319, 0.3678], ["Gd", "4a", 0, 0.2109, 0.664], ["In", "4a", 0, 0.4485, 0.2447], ["Se", "4a", 0, 0.0491, 0.6321], ["Se", "4a", 0, 0.2909, 0.0217], ["Se", "4a", 0, 0.3138, 0.314], ["Se", "4a", 0, 0.3581, 0.6814], ["Se", "4a", 0, 0.495, 0.9157]]}}, "measured": ["Measured at 153 K: a = 4.269 Å, b = 18.790 Å and c = 13.269 Å (Yin et al., Inorganic Chemistry, 2012; COD 4329521). The relaxed volume is 4.5% larger. In the measured cell, the relaxed fractional coordinates put every atom within 0.06 Å of its measured place."], "notes_on_the_results": {"notes": ["Relaxed Ba₂GdInSe₅: space group Cmc2_1, 18 atoms in the primitive cell, 30.91 Å³ per atom, 5.62 g/cm³", "Neighbours: Ba1 and Ba2 have 8 Se at 3.30 to 3.85 Å. Gd has 6 Se at 2.82 to 3.12 Å [GdSe₆ octahedron, uneven bonds, angles 84 to 97°]. In has 4 Se (1 at 2.58, 2 at 2.67 and 1 at 2.78 Å) [InSe₄, with angles of 94, 102, 109 and 122°]. Se1 has 2 In at 2.67 Å (109° apart), 1 Gd at 3.12 Å and 2 Ba at 3.60 and 3.85 Å. Se2 has 2 Gd at 2.90 Å (97° apart) and 3 Ba (1 at 3.33 and 2 at 3.34 Å). Se3 has 1 In at 2.78 Å, 2 Gd at 3.00 Å and 3 Ba (1 at 3.52 and 2 at 3.55 Å). Se4 has 1 Gd at 2.82 Å and 4 Ba (2 at 3.30 and 2 at 3.32 Å). Se5 has 1 In at 2.58 Å and 4 Ba (2 at 3.32 and 2 at 3.38 Å). The shortest Gd–In distance is 3.90 Å.", "Formation energy: −1.658 eV per atom, from bcc Ba (space group Im-3m), hcp Gd (space group P6_3/mmc, antiferromagnetic in rVV10, unlike the real metal), fcc In (space group Fm-3m, not its usual form) and trigonal Se (space group P3_121).", "Magnetism: undecided, since the lowest states are too close to rank with confidence. One has a net moment of 7.0 μB per formula unit, and the results here are for another, which is antiferromagnetic, with no net moment. Spins are parallel out to 4.34 Å, and opposed in all of the Gd–Gd pairs at 7.22 Å and in none at 8.69 Å. The spins form alternating (001) layers, 6.7 Å apart. The moments within atomic spheres, whose radii are about 0.4 of each atom's shortest bond and so grow with it, are Gd ±6.88 μB.", "No state is clearly lower than this one, of those found from seven collinear starts. On the structure relaxed from parallel spins, rougher runs with fewer k-points give the states these energies in meV per Gd, by the share of Gd–Gd pairs that are opposed: all at 4.34 Å, half at 7.22 Å and half at 9.78 Å, −2.3; none at 4.34 Å, half at 7.22 Å and all at 9.78 Å, −0.3; none at 4.34 Å, all at 7.22 Å and all at 9.78 Å, −0.2; none at 4.34 Å, half at 7.22 Å and none at 9.78 Å, −0.2; this order (none at 4.34 Å, all at 7.22 Å and none at 9.78 Å), −0.2; parallel, 0. With the full k-points, and relaxed only where that promised a gain, this state lies 0.2 meV per Gd below parallel spins. Relaxing this order promised next to no gain, so its structure is the one to which the parallel start relaxed. The gap depends on the order: in rVV10 and on the same k-points, the other state, with a net moment of 7.0 μB per formula unit, has a gap that is 0.06 eV narrower. The list leaves out further states, from −0.2 up.", "Band gap (rVV10): 0.87 eV, direct, at Γ."]}, "run_times": {"this_calculation": ["VASP, rVV10 single point, 15 runs (spin-polarised): from 2.3 min (18 atoms, 10 k-points, light settings) to 39 min (36 atoms, 30 k-points) on 32 vCPUs, summing to 2.3 h.", "The learned potential PET-OMat, finite-difference Hessian to precondition DFT's relaxation (18 atoms): 10 s on 4 vCPUs (AMD EPYC).", "VASP, rVV10 relaxation (18 atoms, 20 k-points, spin-polarised, 4 steps): 18 min on 32 vCPUs (AMD EPYC).", "VASP, rVV10 single point with band energies (18 atoms, 60 k-points, bands at 71 k-points, spin-polarised): 36 min on 32 vCPUs (Intel Xeon).", "Together these used 102 vCPU-hours."]}}